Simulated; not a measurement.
{"formula": "SrGe(PO4)2", "space_group": "C2/c", "property": "quasiparticle band gap", "method": {"name": "G₀W₀ from r²SCAN, without phonons or spin–orbit coupling, but for the values that name the coupling", "program": "dft", "known_error": "In our tests on 11 crystals to which it gave over 7 eV, G₀W₀ from r²SCAN missed the measured band gap by 0.45 eV on average and by up to 0.9, and was too wide in all five oxides and too narrow in three of four fluorides."}, "notes": ["For the gap with spin–orbit coupling, each band edge is moved as the coupling moves it in r²SCAN.", "Excitons absorb light below this gap: by some tens of meV in a covalent semiconductor, by up to several tenths of an eV in an oxide, and by 1 to 4 eV where molecular ions or separate groups, such as NO₂⁻ or VO₄³⁻, hold them.", "The DFT code gives the quasiparticle levels, and our own scripts extrapolate them in plane waves and k-points and interpolate them onto a denser mesh of k-points.", "Coordinates of k are in the reciprocal axes of the conventional cell."], "structure": {"cell": {"a": 16.241, "b": 5.077, "c": 7.898, "beta": 115.28}, "sites": [["Sr", "4e", 0, 0.6979, 0.25], ["Ge", "4c", 0.25, 0.25, 0], ["P", "8f", 0.1473, 0.2411, 0.263], ["O", "8f", 0.0524, 0.2731, 0.1097], ["O", "8f", 0.1505, 0.0219, 0.8683], ["O", "8f", 0.1645, 0.4723, 0.404], ["O", "8f", 0.2252, 0.2345, 0.2043]], "relaxed_in": "r²SCAN", "starting_structure": "a measured one from the Crystallography Open Database"}, "values": {"band_gap_eV": 8.03, "gap_type": "indirect", "valence_top_at": "zone-boundary point k = (1, 0, 0)", "conduction_bottom_at": "Γ", "least_direct_gap_eV": 8.2, "least_direct_gap_at": "Γ", "numerical_error_eV": 0.07, "quasiparticle_weight_at_valence_top": 0.81, "quasiparticle_weight_at_conduction_bottom": 0.85, "gap_between_the_same_states_in_r²SCAN_eV": 5.3, "gap_between_the_same_states_with_bare_exchange_eV": 15.6, "band_gap_with_spin_orbit_eV": 8.03, "least_direct_gap_with_spin_orbit_eV": 8.2}, "ground_state": {"method": "r²SCAN", "program": "dft", "energy_above_hull_meV_per_atom": 0, "band_gap_eV": 5.3, "magnetic_order": "none"}, "notes_on_the_results": {"notes": ["On 30 k-points, with the screening and the empty bands cut off at 100 eV, G₀W₀'s gap is an unconverged 7.72 eV. Extrapolating the mesh, from 12 and 30 points, changes that by −0.01 eV. Extrapolating the basis, by runs with harder PAW files and cutoffs of up to 260 eV on a coarser mesh, and by a remainder that is fitted to higher cutoffs in small cells, changes it by +0.31 eV. An edge lies between the mesh's points, where the correction is interpolated. The numerical error is about ±0.07 eV, mostly from the basis.", "Leaving out phonons usually makes so wide a gap wider than the real one, but G₀W₀ itself can fall short here, and the two errors then partly cancel: against measured gaps with the phonons' narrowing removed, G₀W₀ from r²SCAN was 0.3 eV too narrow in MgO and 0.9 in LiF.", "Spin–orbit coupling changes r²SCAN's gap by under 0.02 eV."]}, "run_times": {"this_property": ["G₀W₀@r²SCAN quasiparticle energies with their ground state, 3 runs (24 atoms): from 15 s (12 k-points, 751 bands, 100 eV screening cutoff) to 37 s (30 k-points, 751 bands, 100 eV screening cutoff) on 16 vCPUs (AMD EPYC), summing to 79 s.", "G₀W₀@r²SCAN quasiparticle energies with their ground state, 2 runs (24 atoms, 4 k-points): 22 s (751 bands, 100 eV screening cutoff) and 51 s (801 bands, 105 eV screening cutoff) on 4 vCPUs (AMD EPYC).", "G₀W₀@r²SCAN quasiparticle energies with their ground state (24 atoms, 4 k-points, 2,885 bands, 260 eV screening cutoff): 69 s on 60 vCPUs (Intel Xeon).", "r²SCAN single point with band energies (24 atoms, 36 k-points, bands at 14 k-points): 18 s on 4 vCPUs (AMD EPYC).", "r²SCAN+SOC single point with band energies (24 atoms, 36 k-points, with a search for the band edges over many further k-points): 19 s on 16 vCPUs (AMD EPYC).", "Together these used 1.7 vCPU-hours."]}}